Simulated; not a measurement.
{"formula": "YAsOSe2", "space_group": "P4/nmm", "property": "one free layer's structure and bands, and the energy to peel it off the crystal", "method": {"name": "r²SCAN+rVV10", "program": "dft", "known_error": "In our tests its exfoliation energies lay within the wide scatter of measurements for three crystals and 35% under the one measurement for a fourth, the gaps of 11 monolayers were on average a fifth narrower than tunnelling spectra give on a substrate (which itself narrows them), and the ionisation energies of three dichalcogenides were within 0.15 eV of the usual values on a substrate, so that with the narrow gaps their affinities came out 0.4 to 0.6 eV too large, while wide-gap BN's ionisation energy was 1.5 eV too small."}, "notes": ["The layer's values leave out spin–orbit coupling.", "The layer was relaxed with about 14 Å of vacuum between its images, keeping its symmetry, and wasn't tested for distortions or unstable vibrations. Its cell is converged to about 0.3% by its stress, with any steps made between relaxations in fixed cells.", "The space group and the ground state are the bulk crystal's, as are the sizes of the errors in the later notes, though their warnings about the method hold for the layer too."], "caution": "Some of these results are doubtful; see the notes after them.", "structure": {"free_layer": {"layer_group_in_its_standard_setting": "p4/nmm", "cell": {"a": 3.814, "b": 3.814, "gamma": 90.0}, "columns": ["element", "x", "y", "height_Å"], "atoms": [["Y", 0.5, 0.5, -1.147], ["Y", 0.0, 0.0, 1.147], ["As", 0.0, 0.0, -5.047], ["As", 0.5, 0.5, 5.047], ["O", 0.0, 0.5, 0.0], ["O", 0.5, 0.0, 0.0], ["Se", 0.5, 0.5, -5.506], ["Se", 0.0, 0.0, -2.693], ["Se", 0.5, 0.5, 2.693], ["Se", 0.0, 0.0, 5.506]], "relaxed_in": "r²SCAN+rVV10"}, "bulk_crystal": {"origin_choice": 2, "cell": {"a": 3.821, "c": 13.956}, "sites": [["Y", "2c", 0.25, 0.25, 0.0819], ["As", "2c", 0.25, 0.25, 0.6376], ["O", "2a", 0.75, 0.25, 0], ["Se", "2c", 0.25, 0.25, 0.3936], ["Se", "2c", 0.25, 0.25, 0.8069]], "relaxed_in": "r²SCAN+rVV10", "starting_structure": "a guess, made by putting other elements into a structure that a learned potential had relaxed, and scaling its cell"}}, "values": {"exfoliation_energy_meV_per_Å2": 30.1, "exfoliation_energy_meV_per_atom": 44, "layer_band_gap_eV": 0.07, "layer_gap_is_direct": true, "layer_valence_top_at": "X", "layer_conduction_bottom_at": "X", "layer_ionisation_energy_eV": 5.34, "layer_electron_affinity_eV": 5.27, "layer_magnetic_order": "none", "layer_thickness_between_outermost_nuclei_Å": 11.01, "layer_strain_when_freed_percent": -0.2, "layer_spacing_in_the_crystal_Å": 13.96, "shortest_contact_between_layers_Å": 3.4}, "ground_state": {"method": "r²SCAN+rVV10", "program": "dft", "energy_above_hull_meV_per_atom": 40, "magnetic_order": "none"}, "notes_on_the_results": {"notes": ["Where the edges lie is less sure than the gap, since other valleys may come close.", "In HSE06, by the DFT code, at the same positions and without spin–orbit coupling, the layer's gap isn't known, since those runs gave no result. The crystal's gap in HSE06 is 0.27 eV.", "The shortest contact between the crystal's layers is As–Se, which may be partly a chemical bond, unlike those in the van der Waals crystals of our tests.", "The remaining notes are on the crystal's structure and ground state.", "In r²SCAN+rVV10, a gap as narrow as this crystal's is often half the real one, or less."]}, "run_times": {"this_property": ["r²SCAN+rVV10 single point, 9 runs (10 atoms): from 12 s (192 k-points) to 23 s (64 k-points, spin-polarised, cell with vacuum) on 4 vCPUs (AMD EPYC), summing to 2.7 min.", "r²SCAN+rVV10 single point (10 atoms, 192 k-points): 8 s on 16 vCPUs (AMD EPYC).", "r²SCAN+rVV10 relaxation in a fixed cell, 3 runs (10 atoms, 64 k-points, cell with vacuum): from 9 s (4 steps) to 9 s (3 steps) on 16 vCPUs (AMD EPYC), summing to 27 s.", "r²SCAN+rVV10 single point with band energies, 5 runs (10 atoms, 225 k-points, cell with vacuum): from 8 s (bands at 18 k-points) to 14 s (bands at 63 k-points) on 16 vCPUs (AMD EPYC), summing to 57 s.", "r²SCAN+rVV10 single point with band energies (10 atoms, 225 k-points, bands at 8 k-points, cell with vacuum): 18 s on 4 vCPUs (AMD EPYC).", "HSE06 single point with band energies, 51 runs (10 atoms): from 30 s (98 k-points, bands at 5 k-points) to 61 s (50 k-points, bands at 7 k-points) on 16 vCPUs (AMD EPYC), summing to 37 min.", "Together these used 11 vCPU-hours."]}}